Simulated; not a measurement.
{"formula": "RhAs3", "space_group": "Im-3", "property": "relaxed structure and ground state", "method": {"name": "B3LYP", "program": "dft", "in_general": "The crystal is relaxed with density functional theory in a plane-wave PAW code, using B3LYP, a hybrid functional that was fitted to molecules, with a fifth of exact exchange, with spin. DFT starts from a learned potential's guess (PET-MAD or PET-OMat) where that lies near the starting structure, and from the starting structure too where the guess goes far. A few collinear magnetic orders are tried wherever a moment survives, and the relaxation keeps the starting symmetry unless such an order lowers it. All this is at 0 K, for perfectly ordered crystals, without zero-point energy, spin–orbit coupling, a Hubbard U or long-range dispersion forces. Here r²SCAN relaxes each crystal first and searches its magnetic orders. B3LYP then relaxes it again on a coarser k-mesh, and its energy is corrected to the usual mesh by the change that r²SCAN shows between the two. In HSE06, where we tested it, that leaves an error of about 2 meV per atom in an insulator, and up to 20 in a metal. Where both functionals give a crystal no moments and a gap of over 0.15 eV, and r²SCAN shows that the coarser mesh displaces its structure, that is corrected in the same way."}, "notes": ["B3LYP began from r²SCAN's result, and ran on a coarser k-mesh. Its energy is corrected to the usual mesh by the change that r²SCAN shows between the two, which in a metal leaves it uncertain by 5 to 20 meV per atom."], "caution": "Some of these results are doubtful; see the notes after them.", "values": {"volume_Å3_per_atom": 19.95, "density_g_per_cm3": 6.82, "formation_energy_eV_per_atom": -0.472, "magnetic_order": "none"}, "structure": {"cell": {"a": 8.611}, "sites": [["Rh", "8c", 0.25, 0.25, 0.25], ["As", "24g", 0, 0.145, 0.3489]], "relaxed_in": "B3LYP", "starting_structure": "a measured one from the Crystallography Open Database", "before_relaxation": {"space_group": "Im-3", "cell": {"a": 8.451}, "sites": [["Rh", "8c", 0.25, 0.25, 0.25], ["As", "24g", 0, 0.1459, 0.3483]]}}, "measured": ["Measured at an unlisted temperature: a = 8.451 Å (Acta Chemica Scandinavica A 28, 99, 1974; COD 9015095). The relaxed volume is 5.8% larger. In the measured cell, the relaxed fractional coordinates put every atom within 0.01 Å of its measured place."], "notes_on_the_results": {"notes": ["Relaxed RhAs₃: space group Im-3, 16 atoms in the primitive cell, 19.95 Å³ per atom, 6.82 g/cm³", "Neighbours: Rh has 6 As at 2.49 Å [RhAs₆ octahedron, angles 84 to 96°]. As has 2 Rh at 2.49 Å and 2 As at 2.50 and 2.60 Å.", "Formation energy: −0.472 eV per atom, from fcc Rh (space group Fm-3m) and grey As (space group R-3m).", "Magnetism: no moments. No lower state with moments came from a search in r²SCAN, or from a start with high spins in B3LYP.", "r²SCAN had relaxed the crystal to 19.19 Å³ per atom.", "Band gap (B3LYP): not settled. The run ends with no gap, but an unscreened hybrid keeps a slight overlap of bands that its start had, so a gap of a few tenths of an eV isn't ruled out."]}, "run_times": {"this_calculation": ["r²SCAN single point, 6 runs (16 atoms): from 7 s (32 k-points) to 19 s (5×5×5 k-mesh, spin-polarised, light settings) on 4 vCPUs (AMD EPYC), summing to 78 s.", "r²SCAN relaxation (16 atoms, 5×5×5 k-mesh, 4 steps): 6 s on 16 vCPUs (AMD EPYC).", "B3LYP single point, 2 runs (16 atoms, 32 k-points): 71 s (spin-polarised) and 95 s on 16 vCPUs.", "B3LYP single point (16 atoms, 32 k-points, spin-polarised): 3.2 min on 16 vCPUs (AMD EPYC).", "B3LYP relaxation (16 atoms, 32 k-points, 4 steps): 6.4 min on 16 vCPUs (Intel Xeon).", "Together these used 3.4 vCPU-hours."]}}